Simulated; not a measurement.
{"formula": "Pr2Co15Al2", "space_group": "R-3m", "property": "plasma frequency and Fermi velocity", "method": {"name": "r²SCAN", "program": "Our DFT code and BoltzTraP2 26.3.1", "known_error": "In our tests on 28 metals, its plasma frequencies missed the measured ones by 13% in the median and were mostly too high, most of all in the magnets Fe and FeSn, at 1.7 and 2.6 times the measured."}, "notes": ["BoltzTraP2 interpolated the bands from 2128 irreducible k-points. The sums over the Fermi surface are at 300 K, without spin–orbit coupling. The plasma frequency is Drude's, unscreened. All electrons are taken to have one mean free path λ, which isn't calculated. Correlations that make electrons heavier are left out.", "These are the figures of the magnetic order that is given, and can change much with that order.", "The remaining notes are on the crystal's structure and ground state.", "Pr is calculated as trivalent, with its 4f electrons held in the core, so their moment and levels are left out. Its PAW file is pslibrary's, regenerated with an added f projector that was set by agreement with VASP.", "r²SCAN puts the magnetic metals Cr, Fe and Co too low in energy beside many of their compounds, so one that has been made can seem unstable, most of all where that element is among its competing phases.", "r²SCAN can give a metal moments that are too large, or that the real one lacks, and can choose the wrong order."], "structure": {"cell": {"a": 8.404, "c": 12.39}, "sites": [["Pr", "6c", 0, 0, 0.3533], ["Co", "9d", 0.5, 0, 0.5], ["Co", "18f", 0.2806, 0, 0], ["Co", "18h", 0.1656, 0.8344, 0.1821], ["Al", "6c", 0, 0, 0.1039]], "relaxed_in": "r²SCAN", "starting_structure": "a calculated one from the Materials Project"}, "values": {"plasma_frequency_eV": 3.22, "rms_fermi_velocity_1e5_m_per_s": 2.81, "resistivity_times_mean_free_path_1e-16_ohm_m2": 17.9, "lowest_plasma_frequency_eV": 3.11, "highest_plasma_frequency_eV": 3.43, "resistivity_times_mean_free_path_along_best_axis_1e-16_ohm_m2": 17.9, "resistivity_times_mean_free_path_along_worst_axis_1e-16_ohm_m2": 17.9, "spin_polarisation_of_current_percent": 65}, "ground_state": {"method": "r²SCAN", "program": "our DFT code", "energy_above_hull_meV_per_atom": 61, "magnetic_order_without_4f_moments": "ferromagnetic"}, "notes_on_the_results": {"notes": ["The plasma frequency is 3.11 eV in the ab plane and 3.43 along c, with a root mean square of 3.22.", "The mean plasma frequency is 2.93 eV for the majority spin and 1.34 eV for the minority spin, which add in squares. In these sums the two spins have 0.17 and 0.50 states per eV and atom, with root-mean-square velocities of 5.07 and 1.35 × 10⁵ m/s. With one relaxation time, the current's spin polarisation is 65%, in favour of the majority spin."]}, "run_times": {"this_property": ["Our DFT code, r²SCAN single point with band energies, 24 runs (19 atoms, 400 k-points, spin-polarised): from 40 s (bands at 50 k-points) to 92 s (bands at 237 k-points) on 16 vCPUs (AMD EPYC), summing to 27 min.", "BoltzTraP2, band interpolation and Boltzmann transport, 5 runs (19 atoms): from 6 s (23 bands, 50 irreducible k-points) to 39 s (23 bands, 2,128 irreducible k-points) on 4 vCPUs (AMD EPYC), summing to 81 s.", "Together these used 7.3 vCPU-hours."]}}